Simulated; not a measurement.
{"formula": "La8Sb5Te", "space_group": "I-4", "property": "Mössbauer parameters", "of": {"nucleus": "121Sb"}, "method": {"name": "r²SCAN+rVV10", "program": "dft", "known_error": "In our tests its isomer shifts missed 16 measured ones by 0.5 mm/s on average, and its quadrupole couplings missed 83 measured ones of various elements, three of them Sb's, by 10% in the median."}, "notes": ["The parameters are for atoms at rest. Velocities are for the γ ray of 37.13 keV. The coupling is eQVzz, for the ground level's tabulated quadrupole moment Q of −543 mb (Stone, IAEA, INDC(NDS)-0833, 2021). A site's number counts its element's sites in the structure's order.", "The hyperfine field rests on the calculated magnetic order, leaves out its orbital and dipolar parts, and isn't given as a value. At Sb in Pd₂MnSb it was 15% too large (Phys. Rev. C 13, OSTI 7362589).", "The isomer shift is against InSb, from the density at the nucleus by a straight line that is fitted to the measured shifts of 16 sites. In our tests that line put InSb itself at +0.47 mm/s, and not at zero. How well it ranks similar crystals hasn't been tested.", "Spin–orbit coupling is left out, which can move the gradients at and beside Sb and Te. In our tests it moved some heavy elements' by next to nothing, and Bi's in Bi₂Se₃ by over half.", "The gradients are those of the magnetic state, whose order, uneven filling of the orbitals or slight distortion can give a site a gradient or an asymmetry that the structure's symmetry forbids."], "caution": "The crystal's structure or ground state is in some doubt; see the notes after the results.", "structure": {"cell": {"a": 9.651, "c": 9.672}, "sites": [["La", "8g", 0.0718, 0.1774, 0.3037], ["La", "8g", 0.0722, 0.3194, 0.9437], ["Sb", "2a", 0, 0, 0], ["Sb", "8g", 0.1251, 0.2499, 0.6239], ["Te", "2c", 0, 0.5, 0.25]], "relaxed_in": "r²SCAN+rVV10", "starting_structure": "a calculated one from the Alexandria database"}, "values": {"sites": {"Sb1": {"isomer_shift_mm_per_s": 1.28, "quadrupole_coupling_mm_per_s": -3.09, "Vzz_1e21_V_per_m2": 7.06, "asymmetry": 0, "Vzz_axis": "along c", "contact_hyperfine_field_T": null}, "Sb2": {"isomer_shift_mm_per_s": 1.32, "quadrupole_coupling_mm_per_s": -2.68, "Vzz_1e21_V_per_m2": 6.11, "asymmetry": 0.18, "Vzz_axis": "at right angles to c", "contact_hyperfine_field_T": null}}, "mean_isomer_shift_mm_per_s": 1.31}, "ground_state": {"method": "r²SCAN+rVV10", "program": "dft", "energy_above_hull_meV_per_atom": 29, "magnetic_order": "ferromagnetic", "kind_of_order_is_decided_in_this_method": false}, "notes_on_the_results": {"notes": ["At Sb1 the calculation gives a contact hyperfine field of −0.8 T, counted as positive along the crystal's net spin moment.", "At Sb2 the calculation gives a contact hyperfine field of −0.7 T, counted as positive along the crystal's net spin moment.", "By Löwdin's projections, Sb1's valence shell holds 1.50 s and 3.76 p electrons, of which the p orbital along the axis of Vzz holds 1.24 electrons, and the two across it 1.26 each on average; Sb2's valence shell holds 1.50 s and 3.78 p electrons, of which the p orbital along the axis of Vzz holds 1.26 electrons, and the two across it 1.26 each on average. These counts move charge from anions to cations, so they compare only between sites with like neighbours, and to about 0.03 electron. In our tests an imbalance of under 0.2 electron followed the gradient poorly. In a few test crystals an s electron was worth about −19 mm/s of shift, and a p electron +1.", "The remaining notes are on the crystal's structure and ground state.", "The magnetic order is undecided, since the lowest states are too close to rank with confidence. DFT often gives a metal weak moments that the real one lacks, so this one's may not be real."]}, "run_times": {"this_property": ["r²SCAN+rVV10 single point with electric field gradients, 2 runs (14 atoms, spin-polarised): 1.7 min (192 k-points) and 3.9 min (500 k-points) on 16 vCPUs (Intel Xeon).", "r²SCAN+rVV10 single point (14 atoms, 192 k-points, spin-polarised): 2.4 min on 16 vCPUs (Intel Xeon).", "Together these used 2.1 vCPU-hours."]}}